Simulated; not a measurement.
{"formula": "Cu2HgSnS4", "space_group": "I-42m", "property": "thermal expansion", "method": {"name": "the quasi-harmonic approximation to first order (Grüneisen's relation), by finite displacements in r²SCAN", "program": "The DFT code for the forces and stresses, with our own scripts for the phonons and their sums", "known_error": "In our test of r²SCAN on 24 metals, mostly elements, the mean coefficient near 300 K was typically 10% from the measured one, and nine in ten were within 27%, while along an axis r²SCAN and PBEsol differed by up to 7 × 10⁻⁶/K in seven metals, and by 17 in a layered one."}, "notes": ["The phonons are frozen waves at 6 special wavevectors, in supercells of up to 32 atoms, with the crystal pulled and pushed by up to 0.8%.", "The modes and the stiffness are kept as at 0 K, so above 300 K a real crystal's coefficient usually rises further than these do.", "The full quasi-harmonic approximation, which lets the crystal soften as it swells, is no surer than the first order. Here the full approximation takes each frequency as a straight line in the strain. In our test on seven cubic crystals, a fifth to a third of its rise over the first-order value came from that simplification.", "The listed modes are at the volume of 0 K, and their Grüneisen parameters are for pressure from all sides. A single mode's is less sure than a group's, above all at a low frequency.", "In a metal the axes are much less sure than their mean.", "Left out are defects, melting and other changes of phase, and any anharmonicity beyond the modes' shift with strain.", "A mean coefficient is over the directions, and at one temperature unless a range is named. The bulk moduli are Reuss's bound. Those at 0 and 300 K are the static lattice's at those temperatures' volumes, so they have only the softening that comes from swelling. The modes are grouped by frequency, and their Grüneisen parameters are weighted by heat capacity. Those, the thermal pressures and any compliances are at the volume of 0 K with zero-point motion, and the mean coefficient is the thermal pressure over three times the modulus there.", "Wavevectors q are in the reciprocal axes of the conventional cell.", "The values leave out spin–orbit coupling.", "The remaining notes are on the crystal's structure and ground state.", "r²SCAN puts Cu's and Ag's filled d levels too high, so such a compound's gap is typically 0.6 to 1.1 eV too narrow, and can close."], "values": {"mean_linear_expansion_at_300_K_1e-6_per_K": 9.8, "expansion_by_axis_at_300_K_1e-6_per_K": {"a": 11.3, "b": 11.3, "c": 6.8}, "thermal_pressure_by_axis_at_300_K_MPa_per_K": {"a": 2.1, "b": 2.1, "c": 1.9}, "compliances_at_0_K_per_TPa": {"S11 + S12": 14.2, "S13": -9.55, "S33": 24.1}, "mean_linear_expansion_by_temperature_1e-6_per_K": {"100 K": 4.6, "200 K": 8.5, "300 K": 9.8, "400 K": 10.3, "500 K": 10.5, "700 K": 10.8, "1000 K": 10.9, "1300 K": 11.0}, "mean_linear_expansion_from_300_to_1000_K_1e-6_per_K": 10.6, "fully_quasi_harmonic_expansion_at_300_K_1e-6_per_K": 10.3, "mean_gruneisen_parameter_at_300_K": 1.14, "mean_frequency_by_half_of_the_modes_cm-1": {"lower": 80, "upper": 273}, "gruneisen_parameter_by_half_of_the_modes": {"lower": 0.5, "upper": 1.9}, "part_of_mean_expansion_by_half_of_the_modes_1e-6_per_K": {"lower": 2.2, "upper": 7.5}, "thermal_pressure_at_300_K_MPa_per_K": 2.0, "zero_point_swelling_percent_of_volume": 0.57, "volume_at_300_K_Å3_per_atom": 21.56, "density_at_300_K_g_per_cm3": 5.53, "static_bulk_modulus_GPa": 71, "bulk_modulus_at_0_K_GPa": 70, "bulk_modulus_at_300_K_GPa": 68, "heat_capacity_at_constant_pressure_at_300_K_J_per_K_mol_atoms": 23.3, "specific_heat_at_300_K_J_per_g_K": 0.325, "calculated_wavevectors": [{"at": "q = (0, 0, 1/2)", "percent_of_zone": 12.5, "modes_as_cm-1_and_gruneisen_parameter": [[28, -1.8], [28, -1.8], [43, 0.6], [51, -0.8], [51, -0.8], [68, 1.1], [71, 0.0], [85, -0.1], [85, -0.1], [131, 1.8], [133, 2.3], [133, 2.3], [220, 2.59], [220, 2.59], [246, 2.2], [246, 2.2], [249, 1.6], [257, 2.24], [266, 1.5], [279, 1.86], [310, 1.43], [319, 1.47], [319, 1.47], [346, 1.39]]}, {"at": "q = (1/4, 0, 1/4)", "percent_of_zone": 12.5, "modes_as_cm-1_and_gruneisen_parameter": [[28, -0.6], [34, -0.4], [45, -0.2], [53, -0.2], [59, 0.2], [72, 0.4], [75, 1.0], [87, 0.3], [89, 0.2], [128, 2.1], [130, 2.2], [133, 2.1], [219, 2.37], [230, 2.33], [242, 2.21], [248, 2.12], [253, 1.86], [263, 2.01], [267, 1.59], [272, 1.95], [301, 1.53], [322, 1.47], [333, 1.36], [339, 1.39]]}, {"at": "q = (1/4, 0, 3/4)", "percent_of_zone": 12.5, "modes_as_cm-1_and_gruneisen_parameter": [[34, -0.8], [38, -0.5], [45, 0.2], [59, -0.4], [66, 0.1], [71, -0.2], [82, 0.0], [83, 0.1], [103, 1.4], [124, 1.8], [130, 2.1], [134, 2.2], [226, 2.16], [233, 2.48], [240, 2.21], [246, 2.13], [250, 2.02], [253, 2.22], [262, 1.58], [275, 1.94], [302, 1.49], [321, 1.45], [331, 1.35], [342, 1.37]]}, {"at": "q = (1/2, 0, 0)", "percent_of_zone": 25.0, "modes_as_cm-1_and_gruneisen_parameter": [[37, -0.5], [43, -0.1], [44, -0.4], [62, -0.3], [73, 0.1], [74, 0.2], [84, 0.4], [85, 0.6], [105, 2.1], [124, 1.6], [125, 2.0], [132, 2.1], [221, 2.21], [238, 2.0], [244, 2.36], [251, 2.29], [255, 2.26], [257, 1.59], [261, 1.68], [267, 2.1], [296, 1.54], [327, 1.46], [335, 1.39], [338, 1.31]]}, {"at": "q = (1/2, 1/4, 1/4)", "percent_of_zone": 25.0, "modes_as_cm-1_and_gruneisen_parameter": [[37, -0.6], [39, -0.3], [43, -0.2], [61, -0.5], [65, -0.2], [70, -0.1], [76, 0.3], [83, 0.4], [114, 1.6], [122, 1.5], [128, 2.0], [135, 2.3], [224, 2.14], [231, 2.28], [238, 2.41], [242, 2.62], [251, 1.67], [259, 1.79], [267, 1.87], [273, 1.9], [302, 1.54], [320, 1.45], [328, 1.41], [345, 1.34]]}, {"at": "q = (1/2, 1/2, 1/2)", "percent_of_zone": 12.5, "modes_as_cm-1_and_gruneisen_parameter": [[35, -0.9], [35, -0.9], [44, 0.3], [53, -1.6], [59, -0.8], [71, 0.0], [71, 0.0], [78, 0.0], [121, 1.3], [121, 1.3], [126, 2.5], [138, 2.4], [227, 3.11], [227, 1.89], [227, 1.89], [235, 2.86], [247, 1.78], [263, 1.6], [274, 1.87], [274, 1.87], [315, 1.46], [315, 1.48], [315, 1.48], [348, 1.35]]}]}, "measured": ["Measured: density 5.66 g/cm³ (tetragonal, calculated from X-ray cell).", "Measured: density 5.56 g/cm³ (tetragonal, experimental density).", "Measured: density 5.66 g/cm³ (tetragonal, from X-ray cell)."], "structure": {"cell": {"a": 5.587, "c": 10.934}, "sites": [["Cu", "4d", 0, 0.5, 0.25], ["Hg", "2a", 0, 0, 0], ["Sn", "2b", 0, 0, 0.5], ["S", "8i", 0.2399, 0.2399, 0.3588]], "relaxed_in": "r²SCAN", "starting_structure": "a calculated one from the Materials Project"}, "ground_state": {"method": "r²SCAN", "program": "dft", "energy_above_hull_meV_per_atom": 6, "magnetic_order": "none"}, "notes_on_the_results": {"notes": ["As a check, a set that samples the zone more coarsely (3 special wavevectors, in supercells of up to 32 atoms) gives a mean coefficient of 9.6 × 10⁻⁶/K and a mean Grüneisen parameter of 1.12, both at 300 K. Along an axis the two sets' coefficients differ by up to 0.4 × 10⁻⁶/K. Both sets were chosen by the learned potentials PET-OMAD and PET-MAD, which give 4.9 and 9.5 × 10⁻⁶/K for the mean coefficient at 300 K, on structures that the potentials relaxed and DFT didn't.", "In the coarser set of wavevectors, the Grüneisen parameters of the groups of modes differ by up to 0.04, and their mean frequencies by up to 1%.", "Modes with a negative Grüneisen parameter cancel 9% of what the rest adds to the mean coefficient. In the coarser set that share is 11%.", "In DFT the crystal has no imaginary mode at the wavevectors that were calculated for these numbers, near the volume that zero-point motion gives it. The electrons are smeared by 0.25 eV, which can hide an instability that comes from states near the Fermi level. The crystal is stable throughout the zone in the learned potentials PET-OMAD, PET-MAD and PET-OMat, on structures that the potentials relaxed and DFT didn't.", "A separate calculation of its harmonic spectrum, by frozen waves, found no imaginary mode at its own wavevectors."]}, "run_times": {"this_property": ["The learned potential PET-OMAD, relaxation, and quasi-harmonic phonons in supercells (8-atom unit cell): 3.0 min on 4 vCPUs (AMD EPYC).", "The learned potential PET-MAD, relaxation, and quasi-harmonic phonons in supercells (8-atom unit cell): 4.2 min on 4 vCPUs (AMD EPYC).", "The learned potential PET-OMat, relaxation, and quasi-harmonic phonons in supercells (8-atom unit cell): 2.9 min on 4 vCPUs (AMD EPYC).", "r²SCAN single point, 14 runs (8 atoms, 600 k-points): 21 to 29 s each on 4 vCPUs (AMD EPYC), summing to 6.0 min.", "r²SCAN single point, 256 runs (32 atoms): from 26 s to 82 s (both of those: 48 k-points) on 16 vCPUs, summing to 3.2 h.", "Together these used 52 vCPU-hours."]}}